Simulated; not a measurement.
{"material": "amorphous SiO₂/largely crystalline HfO₂ with an oxide layer of 50% Y and 50% Zr", "family": "dipole layers between amorphous silica and largely crystalline hafnia", "design": {"dopant": "Y", "codopant": "Zr", "share": 50}, "added_cations_1e14_per_cm2": {"Y": 3.63, "Zr": 3.63}, "method": "Learned potentials made this structure. NEP89 quenched the two films, and PET-MAD relaxed them, and then, with every mass set to 25 u, melted the middle of the stack at 5000 K, held it at 3200 K for 4.5 ps, cooled it to 1400 K in 9 ps and then to 100 K, and relaxed it. r²SCAN at 500 eV (PAW, Γ point, dipole correction) then relaxed it for up to 12 steps, towards 0.12 eV/Å. Atoms tagged 0 stayed where the potentials put them, and those tagged 2 moved as one body. The undoped stacks' and crystalline oxides' values were calculated beforehand in the DFT code, with the same PAW files. A threshold shift is the vacuum step of a blank, which is the same stack with a layer of HfO₂, less this stack's.", "check_against_measurements": "This method missed its check: for six elements, differences between mean shifts were 0.32 V off, where 0.25 was allowed and predicting no change gives 0.44. That supports a large change's direction, and not its size. The other quantities are unchecked. Measured with Y alone, in other stacks: −0.14 V for 0.1 nm of its oxide, and −0.22 V for 0.7 nm (Zheng et al., IEEE Transactions on Electron Devices, 2022). No measured shift was compared for Zr.", "limits": "There is no silicon channel, gate metal or fixed charge, and the layer was put at the interface by hand. The potentials have no explicit long-range electrostatics. PET-MAD's energies favour large dipoles more than r²SCAN's do, so it probably exaggerates differences between layers. The slab's free faces can set its gap. The melt's height is fixed by an assumed volume for each oxide, which the added thickness mostly repeats.", "note": "This is one small glass. Its step scatters from glass to glass by 0.6 to 1.2 V, depending on the layer, so only the mean of many is a prediction. A state's shares are as the DFT code divides it among the atoms, and another division would give other shares.", "zero_of_the_shifts": "The blank only adds HfO₂ to HfO₂, which should shift nothing, yet its vacuum step lies 0.26 ± 0.05 V from that of the stack with no layer, for an unknown cause. So the zero of these shifts is unsure by about that much, and those from the blank were mostly more negative than the measured ones.", "threshold_shift_of_all_cells_V": {"mean": -0.286, "standard_error": 0.068, "cells": 128, "mean_from_the_stack_with_no_layer": -0.021}, "r2SCAN": {"vacuum_step_hafnia_less_silica_eV": -0.778, "slab_gap_eV": 4.328, "highest_filled_state_shares": {"O": 0.95, "Si": 0.0, "Hf": 0.02, "Y": 0.01, "Zr": 0.02}, "lowest_empty_state_shares": {"O": 0.38, "Si": 0.0, "Hf": 0.42, "Y": 0.01, "Zr": 0.19}, "threshold_shift_V": 0.011, "largest_force_left_eV_per_angstrom": 0.06, "dopants": {"Y": {"effective_coordination_number": 5.58, "oxygen_bond_angstrom": 2.288, "share_of_its_oxygens_on_Si": 0.35, "share_of_its_oxygens_on_Hf": 0.5}, "Zr": {"effective_coordination_number": 4.36, "oxygen_bond_angstrom": 2.024, "share_of_its_oxygens_on_Si": 0.61, "share_of_its_oxygens_on_Hf": 0.22}}, "Si_O_Si_bridges": 41, "oxygens_on_one_Si": 13, "O_O_bonds": 0}, "structure_from_the_learned_potentials": {"cell_angstrom": [10.5, 10.5, 29.0], "elements": "O Si Si O O Si Si O O Si O O O O O O Si Si O O O O O Si O O O O O Si O O Si Si Si O O O O O Si O Si O O Si O Si O O O O O O Si Si Si O Si O Si O O O O O Si Si Si O O O O O Hf O O O O O Hf O Hf O Hf O O O O Hf O O O O O Hf O Hf Hf O Hf O O Hf Hf O O O O Hf O O Hf O O Hf Hf O Hf Hf O Hf Hf O O O Hf O O O O Hf O Hf O O Hf Hf O O O O O O O Y Zr O O O Y O O O Y Zr Zr O O O O Zr O O O Y", "tags": "1000100101101101111100110000111110100111001011001001100111001011001001112222122121212212112222211222212112121122122112121111112121122112221111111111111111111111111111", "positions_angstrom": [[2.474, 4.409, 10.044], [0.858, 0.258, 6.569], [0.683, 7.931, 6.221], [0.767, 7.976, 7.852], [9.489, 9.497, 12.456], [5.648, 7.048, 6.476], [1.409, 3.101, 6.634], [4.119, 6.783, 13.047], [6.904, 7.275, 5.424], [5.277, 4.035, 9.852], [1.881, 9.539, 10.221], [8.52, 2.298, 8.097], [5.42, 3.78, 11.402], [4.714, 1.404, 11.971], [2.857, 6.079, 7.941], [4.303, 9.295, 12.044], [2.736, 6.904, 12.286], [4.629, 2.891, 12.534], [7.873, 7.967, 10.961], [2.728, 6.868, 10.633], [10.346, 3.455, 6.376], [1.143, 9.414, 5.687], [3.106, 3.432, 12.683], [1.673, 0.512, 10.924], [4.306, 6.373, 5.82], [8.108, 4.556, 6.875], [7.948, 8.412, 7.508], [8.141, 2.042, 5.624], [0.18, 1.11, 10.864], [7.877, 2.473, 9.574], [10.033, 7.023, 11.112], [1.707, 5.736, 12.909], [7.984, 5.526, 13.588], [8.178, 8.204, 5.888], [9.429, 8.598, 11.146], [1.36, 10.481, 8.092], [1.685, 6.778, 5.694], [4.338, 3.036, 8.976], [6.164, 9.492, 9.446], [1.955, 8.262, 12.726], [8.206, 0.493, 6.177], [6.148, 6.028, 7.624], [10.001, 2.299, 11.749], [6.993, 0.261, 7.272], [1.071, 3.96, 14.457], [2.95, 9.549, 12.928], [1.627, 2.932, 8.221], [8.802, 3.104, 6.7], [9.951, 9.217, 9.713], [5.395, 8.51, 7.205], [6.852, 3.969, 9.126], [8.919, 2.946, 10.684], [6.796, 6.5, 14.085], [9.749, 0.4, 6.692], [2.838, 5.842, 6.347], [2.736, 2.952, 9.376], [8.519, 6.452, 10.814], [8.006, 5.41, 11.942], [6.639, 9.308, 7.941], [1.596, 1.596, 6.001], [1.671, 4.073, 12.965], [2.412, 4.269, 6.062], [9.36, 6.333, 14.06], [6.836, 1.471, 10.153], [9.667, 7.594, 5.698], [8.064, 9.692, 5.182], [3.164, 5.798, 9.528], [0.899, 9.18, 8.942], [7.376, 5.182, 8.192], [8.333, 5.903, 9.277], [2.106, 0.355, 12.475], [4.772, 5.547, 9.658], [4.789, 6.475, 22.006], [4.459, 8.225, 23.817], [3.311, 9.975, 23.391], [7.268, 4.725, 23.771], [8.918, 2.896, 17.853], [9.712, 8.228, 23.814], [7.311, 9.979, 21.811], [0.931, 7.894, 15.807], [0.647, 1.226, 22.285], [0.943, 6.46, 18.303], [5.904, 4.725, 22.292], [9.03, 9.882, 18.171], [3.314, 2.975, 23.389], [2.016, 4.731, 23.767], [6.726, 10.03, 12.931], [7.317, 6.469, 21.809], [3.45, 4.426, 19.396], [7.584, 9.974, 19.711], [4.787, 2.975, 21.998], [4.785, 9.978, 22.006], [10.038, 6.479, 22.001], [2.014, 1.226, 23.757], [9.712, 4.731, 23.818], [2.37, 9.946, 19.661], [3.455, 8.237, 19.801], [8.567, 6.476, 23.394], [5.902, 1.228, 22.296], [9.71, 1.221, 23.813], [8.565, 2.976, 23.399], [0.231, 0.995, 16.252], [2.061, 2.979, 21.805], [2.148, 2.943, 19.739], [5.187, 4.913, 18.291], [7.317, 2.976, 21.813], [6.188, 1.163, 20.149], [10.037, 2.98, 22.009], [0.902, 1.152, 20.084], [10.152, 1.172, 18.258], [10.031, 9.976, 21.996], [7.27, 8.225, 23.763], [10.19, 4.719, 18.346], [2.061, 9.973, 21.804], [2.066, 6.475, 21.804], [7.562, 2.923, 19.646], [7.636, 6.534, 19.766], [4.456, 1.23, 23.817], [4.928, 8.243, 18.214], [3.314, 6.474, 23.392], [0.956, 4.713, 20.166], [5.033, 1.052, 18.233], [2.414, 6.4, 19.62], [3.808, 6.466, 18.073], [8.695, 4.706, 19.747], [1.036, 9.828, 18.171], [0.652, 4.73, 22.29], [3.396, 9.617, 14.476], [2.018, 8.228, 23.761], [0.922, 3.012, 18.185], [0.958, 8.249, 20.181], [8.565, 9.975, 23.393], [7.268, 1.23, 23.772], [10.179, 8.207, 18.588], [6.194, 8.241, 20.133], [4.458, 4.721, 23.812], [0.651, 8.229, 22.286], [5.9, 8.227, 22.293], [8.778, 8.219, 20.07], [8.699, 1.257, 19.821], [6.185, 4.832, 20.113], [4.928, 1.685, 16.387], [6.354, 6.625, 18.23], [6.238, 9.942, 18.185], [5.418, 8.01, 16.227], [9.73, 2.828, 15.286], [0.546, 6.138, 14.98], [7.964, 8.873, 15.168], [9.5, 1.781, 13.186], [8.902, 6.672, 18.004], [1.892, 9.841, 16.115], [10.188, 4.943, 16.328], [3.41, 1.336, 19.46], [0.59, 3.492, 11.922], [5.417, 8.269, 13.999], [8.355, 10.348, 14.025], [5.807, 10.449, 11.202], [5.372, 3.094, 13.915], [3.612, 9.878, 17.803], [2.622, 1.628, 10.241], [8.006, 4.143, 14.432], [6.321, 2.899, 15.578], [6.045, 4.736, 16.472], [7.826, 1.516, 15.274], [6.022, 2.925, 18.334], [7.349, 6.939, 16.206]]}, "structure_after_r2SCAN": {"cell_angstrom": [10.5, 10.5, 29.0], "elements": "O Si Si O O Si Si O O Si O O O O O O Si Si O O O O O Si O O O O O Si O O Si Si Si O O O O O Si O Si O O Si O Si O O O O O O Si Si Si O Si O Si O O O O O Si Si Si O O O O O Hf O O O O O Hf O Hf O Hf O O O O Hf O O O O O Hf O Hf Hf O Hf O O Hf Hf O O O O Hf O O Hf O O Hf Hf O Hf Hf O Hf Hf O O O Hf O O O O Hf O Hf O O Hf Hf O O O O O O O Y Zr O O O Y O O O Y Zr Zr O O O O Zr O O O Y", "tags": "1000100101101101111100110000111110100111001011001001100111001011001001112222122121212212112222211222212112121122122112121111112121122112221111111111111111111111111111", "positions_angstrom": [[2.519, 4.37, 10.034], [0.858, 0.258, 6.569], [0.683, 7.931, 6.221], [0.767, 7.976, 7.852], [9.714, 9.387, 12.422], [5.648, 7.048, 6.476], [1.409, 3.101, 6.634], [4.247, 6.665, 12.931], [6.904, 7.275, 5.424], [5.287, 4.008, 9.814], [1.923, 9.474, 10.192], [8.52, 2.298, 8.097], [5.498, 3.692, 11.337], [4.825, 1.313, 12.031], [2.857, 6.079, 7.941], [4.424, 9.183, 11.86], [2.842, 6.836, 12.234], [4.741, 2.829, 12.506], [8.006, 7.849, 11.002], [2.752, 6.849, 10.595], [10.346, 3.455, 6.376], [1.143, 9.414, 5.687], [3.21, 3.352, 12.558], [1.797, 0.458, 10.886], [4.306, 6.373, 5.82], [8.108, 4.556, 6.875], [7.948, 8.412, 7.508], [8.141, 2.042, 5.624], [0.319, 1.076, 10.801], [7.888, 2.462, 9.569], [10.204, 6.975, 10.964], [1.819, 5.666, 12.848], [8.218, 5.334, 13.436], [8.178, 8.204, 5.888], [9.547, 8.52, 11.112], [1.36, 10.481, 8.092], [1.685, 6.778, 5.694], [4.359, 3.046, 8.889], [6.263, 9.417, 9.468], [2.107, 8.198, 12.739], [8.206, 0.493, 6.177], [6.148, 6.028, 7.624], [10.108, 2.232, 11.689], [6.993, 0.261, 7.272], [1.289, 3.848, 14.382], [3.153, 9.468, 12.823], [1.627, 2.932, 8.221], [8.802, 3.104, 6.7], [9.949, 9.234, 9.692], [5.395, 8.51, 7.205], [6.852, 3.969, 9.126], [8.972, 2.841, 10.67], [7.019, 6.309, 13.877], [9.749, 0.4, 6.692], [2.838, 5.842, 6.347], [2.774, 2.918, 9.341], [8.692, 6.372, 10.733], [8.282, 5.238, 11.799], [6.639, 9.308, 7.941], [1.596, 1.596, 6.001], [1.794, 4.0, 12.873], [2.412, 4.269, 6.062], [9.556, 6.18, 13.979], [6.828, 1.461, 10.1], [9.667, 7.594, 5.698], [8.064, 9.692, 5.182], [3.185, 5.769, 9.508], [0.899, 9.18, 8.942], [7.376, 5.182, 8.192], [8.411, 5.882, 9.201], [2.267, 0.27, 12.425], [4.791, 5.526, 9.662], [5.311, 6.249, 21.731], [4.98, 7.999, 23.542], [3.832, 9.749, 23.116], [7.789, 4.499, 23.496], [9.377, 2.681, 17.634], [10.234, 8.002, 23.539], [7.832, 9.752, 21.536], [1.003, 7.787, 15.873], [1.168, 0.999, 22.01], [1.414, 6.174, 17.997], [6.425, 4.498, 22.018], [9.491, 9.678, 17.889], [3.835, 2.749, 23.114], [2.537, 4.504, 23.492], [6.9, 9.913, 12.872], [7.838, 6.243, 21.534], [3.919, 4.195, 19.141], [8.072, 9.743, 19.424], [5.308, 2.749, 21.723], [5.306, 9.752, 21.732], [10.559, 6.253, 21.726], [2.536, 0.999, 23.482], [10.233, 4.504, 23.543], [2.857, 9.729, 19.407], [3.946, 8.027, 19.594], [9.088, 6.25, 23.119], [6.423, 1.001, 22.021], [10.231, 0.995, 23.538], [9.086, 2.75, 23.124], [0.544, 0.8, 15.995], [2.583, 2.753, 21.53], [2.63, 2.72, 19.471], [5.622, 4.717, 18.079], [7.838, 2.75, 21.538], [6.674, 0.979, 19.856], [10.559, 2.753, 21.734], [1.386, 0.951, 19.838], [10.604, 0.952, 18.069], [10.552, 9.749, 21.721], [7.792, 7.999, 23.488], [10.649, 4.474, 18.142], [2.583, 9.746, 21.529], [2.587, 6.249, 21.53], [8.019, 2.707, 19.365], [8.137, 6.346, 19.494], [4.977, 1.004, 23.542], [5.373, 8.044, 18.01], [3.835, 6.248, 23.117], [1.442, 4.488, 19.904], [5.468, 0.83, 17.989], [2.854, 6.203, 19.362], [4.257, 6.267, 17.865], [9.174, 4.498, 19.511], [1.485, 9.703, 17.94], [1.174, 4.503, 22.015], [3.694, 9.496, 14.339], [2.539, 8.001, 23.486], [1.396, 2.786, 17.907], [1.456, 7.99, 19.841], [9.086, 9.749, 23.118], [7.789, 1.004, 23.497], [10.67, 7.982, 18.206], [6.699, 8.038, 19.874], [4.979, 4.495, 23.537], [1.172, 8.003, 22.011], [6.421, 8.001, 22.018], [9.286, 8.014, 19.764], [9.179, 1.037, 19.58], [6.68, 4.56, 19.842], [5.129, 1.535, 16.201], [6.792, 6.419, 18.008], [6.696, 9.73, 17.915], [5.76, 7.786, 16.016], [9.972, 2.661, 15.191], [0.742, 6.014, 14.914], [8.241, 8.697, 15.036], [9.664, 1.655, 13.111], [9.334, 6.48, 17.74], [2.128, 9.733, 15.876], [10.393, 4.757, 16.154], [3.894, 1.124, 19.252], [0.659, 3.46, 11.862], [5.652, 8.065, 13.856], [8.556, 10.224, 13.966], [5.93, 10.404, 11.197], [5.491, 3.102, 13.862], [4.063, 9.67, 17.609], [2.746, 1.566, 10.18], [8.255, 3.949, 14.256], [6.55, 2.754, 15.455], [6.368, 4.622, 16.229], [8.047, 1.359, 15.205], [6.535, 2.707, 17.959], [7.711, 6.72, 15.978]]}, "run_times": ["melt and quench of 2 cells with the learned potential PET-MAD, 64 runs (166 atoms): 2,063 to 6,118 s each on 4 vCPUs (AMD EPYC, Intel Xeon).", "r²SCAN relaxation, 128 runs (166 atoms): 125 to 1,102 s each on 16 vCPUs (AMD EPYC, Intel Xeon).", "HSE06 single point, 4 runs (166 atoms): 423 to 1,475 s each on 16 vCPUs (AMD EPYC, Intel Xeon)."]}